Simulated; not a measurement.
{"formula": "MnOF3", "space_group": "C2/c", "property": "electric field gradients and quadrupole couplings", "method": {"name": "r²SCAN+U+rVV10 (U = 1.7 eV on Mn)", "program": "dft", "known_error": "In our tests on 74 crystals, none a known magnet or with a U, 83 quadrupole couplings lay typically 10% from the measured ones, but small ones can be far off, and in four salts with nearly degenerate d orbitals Fe's Mössbauer splittings were mostly 1.6 to 3 times too large."}, "notes": ["The gradients are for atoms at rest. Vzz is the tensor's principal value of largest size. A coupling is the size of eQVzz/h, for the isotope's tabulated quadrupole moment Q (Stone, IAEA, INDC(NDS)-0833, 2021). A site's number counts its element's sites in the structure's order.", "The gradients are those of the magnetic state, whose order, uneven filling of the orbitals or slight distortion can give a site a gradient or an asymmetry that the structure's symmetry forbids. Where it makes a site's atoms differ, the largest is given. An NQR line leaves out the hyperfine field of that order, which would split it.", "The remaining notes are on the crystal's structure and ground state.", "In our tests on five chlorides and bromides, the gap in r²SCAN with a U was up to 1.5 eV too narrow. We have tested no fluoride, whose gap may be several eV too narrow.", "r²SCAN+U+rVV10 can choose the wrong magnetic order, or give one to a crystal that really has none."], "caution": "Some of these results are doubtful; see the notes after them.", "values": {"sites": {"Mn1": {"Vzz_1e21_V_per_m2": 3.16, "asymmetry": 0.64, "Vzz_axis": "at 38° to its shortest bond (to F)", "isotope": "55Mn", "quadrupole_coupling_size_MHz": 25.2, "highest_NQR_line_MHz": 7.09}, "Mn2": {"Vzz_1e21_V_per_m2": -3.06, "asymmetry": 0.69, "Vzz_axis": "at 39° to its shortest bond (to F)", "isotope": "55Mn", "quadrupole_coupling_size_MHz": 24.4, "highest_NQR_line_MHz": 6.81}, "O": {"Vzz_1e21_V_per_m2": 14.4, "asymmetry": 0.04, "isotope": "17O", "quadrupole_coupling_size_MHz": 8.9, "highest_NQR_line_MHz": 2.67}, "F1": {"Vzz_1e21_V_per_m2": 9.36, "asymmetry": 0.9}, "F2": {"Vzz_1e21_V_per_m2": -9.51, "asymmetry": 0.68}, "F3": {"Vzz_1e21_V_per_m2": 10.6, "asymmetry": 0.49}}}, "structure": {"cell": {"a": 7.679, "b": 12.746, "c": 5.547, "beta": 98.06}, "sites": [["Mn", "4e", 0, 0.1628, 0.25], ["Mn", "4e", 0, 0.8117, 0.25], ["O", "8f", 0.0745, 0.4903, 0.0435], ["F", "8f", 0.0656, 0.2783, 0.5179], ["F", "8f", 0.099, 0.0889, 0.5623], ["F", "8f", 0.1947, 0.1614, 0.103]], "relaxed_in": "r²SCAN+U+rVV10 (U = 1.7 eV on Mn)", "starting_structure": "a calculated one from the Alexandria database"}, "ground_state": {"method": "r²SCAN+U+rVV10", "program": "dft", "energy_above_hull_meV_per_atom": 152, "magnetic_order": "antiferromagnetic", "kind_of_order_is_decided_in_this_method": false}, "notes_on_the_results": {"notes": ["By Löwdin's projections, Mn1's d orbitals hold 4.89 electrons, and dxy + dx²−y² − (dxz + dyz)/2 − dz² is +0.28, with z along the axis of Vzz; Mn2's d orbitals hold 4.88 electrons, and dxy + dx²−y² − (dxz + dyz)/2 − dz² is +0.15, with z along the axis of Vzz. These counts move charge from anions to cations, so they compare only between sites with like neighbours, and to about 0.03 electron. A positive imbalance makes Vzz more positive, but uneven p orbitals, which aren't counted, often outweigh it.", "Where the asymmetry is near 1, Vzz's sign and axis say little.", "The remaining notes are on the crystal's structure and ground state.", "The crystal holds O₂ or O₃ units that are hardly reduced. They gain from oxygen's fitted energy without having reacted, so it looks more stable than it is.", "The magnetic order is undecided, since the lowest states are too close to rank with confidence.", "The electrons with a U may settle in several states, and this is the lowest that a search found in this cell."]}, "run_times": {"this_property": ["r²SCAN+U+rVV10 single point with electric field gradients (40 atoms, 80 k-points, spin-polarised): 53 s on 16 vCPUs (AMD EPYC).", "r²SCAN+U+rVV10 single point (40 atoms, 80 k-points, spin-polarised): 81 s on 16 vCPUs (AMD EPYC).", "Together these used 36 vCPU-minutes."]}}